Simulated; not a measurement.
{"formula": "Na3Cr2ZrS6", "space_group": "C2/m", "property": "relaxed structure and formation energy", "method": {"name": "r²SCAN", "program": "dft", "known_error": "On magnetic metals in our tests, it missed measured formation enthalpies by 0.08 eV per atom and volumes by 2% on average. Its competing phases and elements may have used any of our builds. Put on one zero, their energies agreed within 0.13 meV per atom in nine of ten, but about one magnetic run in fifty ended in another state."}, "notes": ["A learned potential took the relaxation's first steps, and DFT finished it. No distortion of lower symmetry was looked for, except any that an order of spins or orbitals brings, so the crystal may be unstable against one.", "The hull is built from a list of measured and predicted phases of these elements, in the same method. Most of those were relaxed by a learned potential and then loosely by DFT, which in a few left the potential's cell as it was.", "In our tests the cohesive energies of 22 transition metals missed by 0.4 eV per atom on average, and a compound carries its elements' errors in proportion.", "The states at the Fermi level are averaged over about 0.1 eV.", "A label such as Na1 counts that element's sites, in the structure's order.", "The formation energy is relative to bcc Na, antiferromagnetic bcc Cr, ω-Zr (lower in r²SCAN than its usual form) and orthorhombic S₈.", "Our list of phases has no other structure of this formula, so none was compared.", "Without a U, r²SCAN can turn an insulating sulfide or selenide with moments into a metal, as r²SCAN did GaV₄S₈ in our tests, though most such metals had no gap in HSE06 either.", "r²SCAN can give a metal moments that are too large, or that the real one lacks, and can choose the wrong order.", "r²SCAN puts the magnetic metals Cr, Fe and Co too low in energy beside many of their compounds, so this crystal's energy above the hull may be too high."], "structure": {"cell": {"a": 6.308, "b": 11.047, "c": 6.868, "beta": 107.43}, "sites": [["Na", "2a", 0, 0, 0], ["Na", "4g", 0, 0.3348, 0], ["Cr", "4h", 0, 0.1689, 0.5], ["Zr", "2d", 0, 0.5, 0.5], ["S", "4i", 0.229, 0, 0.7101], ["S", "8j", 0.2463, 0.3301, 0.7113]], "relaxed_in": "r²SCAN", "before_relaxation": {"source": "a calculated one from the Alexandria database", "space_group": "C2/m", "cell": {"a": 6.218, "b": 10.773, "c": 6.993, "beta": 107.31}, "sites": [["Na", "2a", 0, 0, 0], ["Na", "4g", 0, 0.3373, 0], ["Cr", "4h", 0, 0.1671, 0.5], ["Zr", "2d", 0, 0.5, 0.5], ["S", "4i", 0.2173, 0, 0.7082], ["S", "8j", 0.2458, 0.3239, 0.7083]]}}, "values": {"formation_energy_eV_per_atom": -1.4, "energy_above_hull_meV_per_atom": 34, "cohesive_energy_eV_per_atom": 4.2, "band_gap_eV": 0.0, "states_at_fermi_level_per_eV_per_atom": 0.38, "unenhanced_sommerfeld_coefficient_mJ_per_K2_per_mol_of_atoms": 0.91, "density_g_per_cm3": 3.32, "volume_Å3_per_atom": 19.02, "magnetic_order": "antiferromagnetic", "kind_of_order_is_decided_in_this_method": true, "net_moment_μB_per_formula_unit": 0.0, "dimensions_of_bonding": 3, "is_polar": false, "nearest_neighbours_Å": {"Cr–S": 2.46, "Zr–S": 2.55, "Na–S": 2.79}, "neighbours": {"Na1": "6 S (2 at 2.79 and 4 at 2.85 Å) [NaS₆ octahedron, angles 79 to 101°]", "Na2": "6 S (2 at 2.81 and 4 at 2.86 Å) [NaS₆ octahedron, angles 79 to 101°]", "Cr": "6 S (2 at 2.46, 2 at 2.52 and 2 at 2.53 Å) [CrS₆ octahedron, angles 85 to 93°]", "Zr": "6 S (2 at 2.55 and 4 at 2.59 Å) [ZrS₆ octahedron, angles 86 to 94°]", "S1": "2 Cr at 2.53 Å, 1 Zr at 2.55 Å and 3 Na (1 at 2.79 and 2 at 2.86 Å)", "S2": "2 Cr at 2.46 and 2.52 Å, 1 Zr at 2.59 Å and 3 Na (1 at 2.81, 1 at 2.85 and 1 at 2.86 Å)"}, "shortest_distances_of_other_pairs_Å": {"Cr–Cr": 3.63, "Na–Na": 3.64, "Cr–Zr": 3.66, "Na–Zr": 3.89, "Na–Cr": 3.89}, "lowest_mixture_of_other_formulas": [{"formula": "NaCrS2", "space_group": "R-3m", "share_of_atoms": 0.6, "formation_energy_eV_per_atom": -1.269, "structure_is_from": "the Materials Project"}, {"formula": "Na2ZrS3", "space_group": "C2/m", "share_of_atoms": 0.2, "formation_energy_eV_per_atom": -1.718, "structure_is_from": "the Materials Project"}, {"formula": "Na2Zr3S6", "space_group": "C2/m", "share_of_atoms": 0.183, "formation_energy_eV_per_atom": -1.791, "structure_is_from": "Alexandria"}, {"formula": "Cr", "share_of_atoms": 0.017}], "energy_above_that_mixture_meV_per_atom": 34}, "notes_on_the_results": {"notes": ["Through its 6 S, each Na shares edges with 6 Na, 4 Cr and 2 Zr, and corners with 4 Cr and 2 Zr. Through its 6 S, Cr shares edges with 6 Na, 3 Cr and 3 Zr, and corners with 6 Na. Through its 6 S, Zr shares edges with 6 Na and 6 Cr, and corners with 6 Na.", "Its Fermi level lies about 0.2 eV above a gap of about 1.5 eV, with 2 electrons between them for every 24 atoms."]}, "run_times": {"relaxation_and_ground_state": ["The learned potential PET-OMat, first guess at the structure, which DFT may not use (12 atoms): 6 s on 4 vCPUs (AMD EPYC).", "r²SCAN single point (12 atoms, 45 k-points, spin-polarised): 18 s on 4 vCPUs (Intel Xeon).", "r²SCAN single point, 17 runs (spin-polarised): from 9 s (12 atoms, 240 k-points, light settings) to 1.8 min (48 atoms, 60 k-points, light settings) on 16 vCPUs, summing to 8.6 min.", "r²SCAN relaxation, 2 runs (spin-polarised): 21 s (12 atoms, 180 k-points, 7 steps) and 51 s (24 atoms, 90 k-points, 6 steps) on 16 vCPUs (Intel Xeon).", "r²SCAN single point with band energies (24 atoms, 224 k-points, bands at 182 k-points, spin-polarised): 33 s on 16 vCPUs (AMD EPYC).", "Together these used 2.8 vCPU-hours."]}}